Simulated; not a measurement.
{"formula": "CdMn2TiO6", "space_group": "R3", "property": "orbital make-up of the electronic states", "method": {"name": "r²SCAN+U (U = 1.7 eV on Mn and 1.4 eV on Ti), with Löwdin's projections of the states", "program": "our DFT code", "known_error": "In our tests on eleven compounds of Cr to Ni, VASP's U, which acts on other orbitals than our DFT code's, gave the d states 1 to 9 points more of the valence edge, in one made the lowest empty state another band's, and moved the d states' centre up by up to 0.4 eV and the anion's p down by up to 0.6 in the five where those were compared, while another choice of orbitals often changes a share by 10 to 60% of itself."}, "notes": ["Our DFT code projects the states on free atoms' orbitals, made orthogonal by Löwdin's method, and our own script averages over energy, so counts and shares are approximate.", "A shell's centre is the mean energy of the middle 80% of its filled states, over all its element's atoms, and its marks are the means around their 10% and 90% points. Its count includes its share of the bonds, so a formally empty shell has one too.", "What a shell has below the lowest energy that is counted, as in the 2s bands of N, O and F, is left out, so its count can be short.", "In our tests against measurement (in arXiv:1505.05245 and arXiv:2007.11150), r²SCAN put the d states of Zn and Cd 1.6 to 3.2 eV too high.", "Energies are from the valence-band top, and states are counted down to −12 eV, or −17 for Cd 4d. A shell may have gaps between its marks, so its centre is a mean and needn't be a level. Weight in a distant band can pull a mark far out, and the centre too.", "The U lowers the filled states of the shell that it acts on and raises the empty ones, so these figures depend on its size.", "The shares of the highest filled and the lowest empty state are means over any states that are degenerate with them. Those within 0.3 eV can differ, since a flatter band nearby can outweigh that state.", "The rest of the states lies in shells that aren't named, such as most elements' outer s, or in no orbital, as between the atoms. Most metals' empty p shells aren't projected on, so their neighbours' counts and shares take in part of that weight.", "The remaining notes are on the crystal's structure and ground state.", "In our tests on oxides, the gap in r²SCAN with a U missed measured ones by 0.5 eV on average, and was about as often too wide as too narrow.", "r²SCAN+U can choose the wrong magnetic order, or give one to a crystal that really has none."], "values": {"filled_shells": {"Cd 4d": {"electrons_per_atom": 9.9, "centre_eV": -7.68, "lower_mark_eV": -8.0, "upper_mark_eV": -5.5}, "Mn 3d": {"electrons_per_atom": 5.0, "centre_eV": -3.81, "lower_mark_eV": -6.3, "upper_mark_eV": -1.1}, "Ti 3d": {"electrons_per_atom": 1.9, "centre_eV": -4.3, "lower_mark_eV": -6.3, "upper_mark_eV": -2.0}, "O 2p": {"electrons_per_atom": 5.1, "centre_eV": -3.77, "lower_mark_eV": -6.3, "upper_mark_eV": -1.8}}, "shares_within_0.3_eV_of_the_valence_band_top_percent": {"O 2p": 48, "Mn 3d": 46, "Ti 3d": 2, "the rest": 4}, "shares_within_0.3_eV_of_the_conduction_band_bottom_percent": {"Mn 3d": 47, "O 2p": 40, "Ti 3d": 6, "the rest": 8}, "shares_of_the_highest_filled_state_percent": {"O 2p": 51, "Mn 3d": 44, "Ti 3d": 2, "the rest": 3}, "shares_of_the_lowest_empty_state_percent": {"Mn 3d": 47, "O 2p": 38, "Ti 3d": 5, "the rest": 10}, "other_spins_edge_below_the_valence_band_top_eV": 1.47, "other_spins_edge_above_the_conduction_band_bottom_eV": 1.13, "top_and_bottom_have_opposite_spins": false}, "structure": {"cell": {"a": 5.144, "c": 14.407}, "sites": [["Cd", "3a", 0, 0, 0], ["Mn", "3a", 0, 0, 0.2126], ["Mn", "3a", 0, 0, 0.7272], ["Ti", "3a", 0, 0, 0.5211], ["O", "9b", 0.0138, 0.6998, 0.1309], ["O", "9b", 0.072, 0.3439, 0.2814]], "relaxed_in": "r²SCAN+U (U = 1.7 eV on Mn and 1.4 eV on Ti)", "starting_structure": "a calculated one from the Alexandria database"}, "ground_state": {"method": "r²SCAN+U", "program": "our DFT code", "energy_above_hull_meV_per_atom": 28, "magnetic_order": "ferromagnetic"}, "notes_on_the_results": {"notes": ["The remaining notes are on the crystal's structure and ground state.", "The gap depends on the magnetic order: on the k-points of the final runs in r²SCAN+U, an order with opposed spins at +2.7 meV per Mn has a gap about 0.4 eV wider than the given order's."]}, "run_times": {"this_property": ["Our DFT code, r²SCAN+U single point with density of states (10 atoms, 6×6×6 k-mesh, 13×13×13 k-mesh for the density of states, spin-polarised): 60 s on 16 vCPUs (Intel Xeon)."]}}